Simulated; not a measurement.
{"formula": "As2TeSe2", "space_group": "C2/m", "property": "surface energy and band edges", "of": {"face": "(2 0 1)", "termination": "Se, with Se at 0.56 Å and AsTe at 1.06 Å beneath it as cut"}, "method": {"name": "r²SCAN+rVV10 on a slab, with HSE06 for the band edges that are marked so", "program": "dft", "known_error": "In our tests on ten faces, ionisation energies were on average 0.4 eV off in HSE06 and 0.8 in r²SCAN, and up to 1.1 and 1.7 too low (MgO), and seven faces' affinities 0.3 and 0.4 eV off on average, and up to 0.9 and 1.2; the surface energy is untested."}, "notes": ["Layers, chains or molecules can stay where the learned potential left them, with forces under the limit, so the outer atoms' moves are unsure.", "The cut breaks no bond between nearest neighbours.", "The slab is bare and stoichiometric. A learned potential (PET-OMat) chose its cut and starting positions, from which r²SCAN+rVV10 relaxed it, with its middle held. A reconstruction may have been missed.", "The values leave out spin–orbit coupling.", "The remaining notes are on the crystal's structure and ground state.", "Without spin–orbit coupling, a narrow gap in r²SCAN+rVV10 of a compound of Sb, Te, Hg or Tl can be too wide as well as too narrow."], "structure": {"cell": {"a": 14.327, "b": 3.842, "c": 9.507, "beta": 94.86}, "sites": [["As", "4i", 0.1178, 0, 0.4333], ["As", "4i", 0.2952, 0, 0.8632], ["Te", "4i", 0.4738, 0, 0.7213], ["Se", "4i", 0.1373, 0, 0.9653], ["Se", "4i", 0.2662, 0, 0.3298]], "relaxed_in": "r²SCAN+rVV10", "starting_structure": "a calculated one, made by putting other elements into a structure from the Materials Project or the Crystallography Open Database and relaxing it with the learned potential PET-OMat", "slab": {"atoms": 40, "thickness_A": 21.9, "surface_cell": {"a": 3.84, "b": 12.53, "gamma": 98.8}}}, "values": {"surface_energy_J_per_m2": 0.21, "ionisation_energy_eV": 5.23, "electron_affinity_eV": 4.51, "ionisation_energy_hse06_eV": 5.36, "electron_affinity_hse06_eV": 4.37, "gap_at_face_eV": 0.72, "tensile_surface_stress_averaged_over_directions_N_per_m": 0.1, "outer_atoms_move_out_from_slab_middle_A": {"Se": -0.02}}, "ground_state": {"method": "r²SCAN+rVV10", "program": "dft", "energy_above_hull_meV_per_atom": 2, "magnetic_order": "none"}, "run_times": {"this_property": ["The learned potential PET-OMat, first guess at the structure, which DFT may not use (10 atoms): 15 s on 4 vCPUs (AMD EPYC).", "The learned potential PET-OMat, screening and relaxations of candidate slabs, 3 runs (at most 128 atoms): from 34 s (1 face) to 3.9 min (16 faces) on 16 vCPUs (AMD EPYC), summing to 5.2 min.", "r²SCAN+rVV10 relaxation in a fixed cell, 6 runs (cell with vacuum): from 24 s (20 atoms, 18 k-points, 8 steps) to 55 s (40 atoms, 12 k-points, 7 steps) on 16 vCPUs, summing to 3.2 min.", "r²SCAN+rVV10 single point, 8 runs: from 11 s (10 atoms, 168 k-points) to 39 s (40 atoms, 24 k-points, cell with vacuum) on 16 vCPUs, summing to 2.7 min.", "r²SCAN+rVV10 single point, 4 runs: from 18 s (10 atoms, 120 k-points) to 19 s (20 atoms, 15 k-points, cell with vacuum) on 4 vCPUs (AMD EPYC), summing to 73 s.", "r²SCAN+rVV10 single point with band energies, 3 runs (cell with vacuum): from 25 s (30 atoms, 24 k-points, bands at 21 k-points) to 71 s (40 atoms, 24 k-points, bands at 26 k-points) on 16 vCPUs (AMD EPYC), summing to 2.3 min.", "r²SCAN+rVV10 single point with band energies, 2 runs (10 atoms, bands at 1 k-point): 11 s (60 k-points) and 13 s (80 k-points) on 4 vCPUs (AMD EPYC).", "HSE06 single point with band energies (10 atoms, 60 k-points, bands at 8 k-points): 40 s on 16 vCPUs (AMD EPYC).", "HSE06 single point, 3 runs (cell with vacuum): from 4.5 min (20 atoms, 10 k-points) to 32 min (30 atoms, 10 k-points) on 16 vCPUs (AMD EPYC), summing to 46 min.", "Together these used 16 vCPU-hours.", "These runs were for 3 cuts of its faces together."]}}